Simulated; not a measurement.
{"reaction": "Li(OEt) → Li(OH) + C2H4", "what": "Loss of an alkene from OEt in ethoxolithium, in the gas", "ligands": {"OEt": "ethoxo", "OH": "hydroxo"}, "about": "Each species is calculated as one uncharged molecule in vacuum, in its lowest form found, whatever its form in a real solid, liquid or vapour. Molecules are chosen to fill series, and some have never been made.", "series": ["Loss of an alkene from OEt in M(OEt), in the gas", "Loss of an alkene from X in LiX, in the gas"], "method": {"program": "The DFT code, in Gaussian basis sets, with all electrons and scalar relativity (X2C).", "structures": "Shapes, conformers and spins were searched with the learned potential OrbMol-v2. The lowest few of each spin were then relaxed in PBE0-D3(BJ), which also gave the harmonic vibrations. That used x2c-TZVPPall on C and H, and the energies' basis on other atoms.", "energies": "Single points on those structures, each with a search for lower electronic states, in x2c-TZVPPall (quadruple zeta from K on) with added diffuse functions, and with no counterpoise correction. Open shells are unrestricted, and so is a singlet where that lowers it. Each species has the spin that is lowest in ωB97M-V, which is the main method. ωB97M(2) is a double hybrid.", "CCSD(T)": "On restricted Hartree–Fock orbitals, in x2c-TZVPPall, plus MP2's change on going to x2c-QZVPPall with added diffuse functions. Hf to Hg instead have cc-pwCVTZ-PP and cc-pwCVQZ-PP, with core potentials. The valence is correlated, with any shells just under it, and the rest is frozen. It isn't extrapolated to a complete basis.", "thermal_terms": "An ideal gas at 1 bar, of rigid rotors with PBE0-D3(BJ)'s unscaled harmonic vibrations. The entropy of modes under about 100 cm⁻¹ is damped by Grimme's formula. Only one conformer counts, so entropies and free energies of floppy molecules are rough. All the methods share these terms, and the spin–orbit shift.", "charges_and_bond_orders": "Intrinsic charges and spin populations come from the DFT code's own form of intrinsic atomic orbitals, and bond orders are Wiberg–Mayer indices in similar orbitals.", "spin_orbit_coupling": "Only degenerate radicals' first-order lowering is counted, from their PBE0 orbitals, or for a free atom from the DFT code's built-in PBE atom."}, "check_against_measurements": "This kind of step is unchecked, as the check had no such case. On 16 measured enthalpies of reductive elimination (of H2, CH4, SiH4 or a halogen, mostly from groups 13 and 14), ωB97M-V is off by a mean of 11 kJ/mol (3.7%), and passes the marks that were set beforehand.", "check_of_the_search": "Of 139 random reactions that were searched again, with 2.5 times the effort and other random starts, 0 of 263 species and 2 of 32 saddles came out over 4 kJ/mol lower. The largest fall in a barrier was 41 kJ/mol (13%). The reaction enthalpies moved by a mean of 0.1 kJ/mol (0.04%). That leaves out 1 whose repeat hadn't ended.", "products_less_reactants": {"enthalpy_at_298_K_kJ_per_mol": {"ωB97M-V": 57.5, "PBE0-D3(BJ)": 73.2, "r²SCAN-D4": 66.7, "ωB97M(2)": 58.3, "CCSD(T)": 52.1}, "agreement": "The 5 values agree on its sign. They span 21 kJ/mol, or 37% of ωB97M-V's.", "its_parts_kJ_per_mol": {"ωB97M-V electronic energy": 67.7, "spin–orbit shift": 0.0, "PBE0-D3(BJ) zero-point energy": -15.4, "heating to 298 K": 5.2}, "PBE0-D3(BJ)_entropy_at_298_K_J_per_mol_K": 137, "ωB97M-V_Gibbs_energy_at_1_bar_kJ_per_mol": {"298 K": 17, "500 K": -12, "700 K": -41}, "D3(BJ)_dispersion's_part_of_PBE0's_value_kJ_per_mol": 4.4}, "barrier": {"path": "One step, in the reactant's spin, in which a hydrogen moves from the alkyl group's second carbon to the ligand's donor atom, whose bond to that group breaks. No other mechanism was searched, and one may be faster.", "search": "It's the lowest found in 16 tries with the learned potential OrbMol-v2, refined in PBE0-D3(BJ). It was followed downhill to both sides in PBE0-D3(BJ) too.", "check_against_measurements": "This kind of step is unchecked, as the check had no such case. A check on 9 measured activation energies (of β-hydride elimination from alkyls of B, Al and Ga, and of the decay of SiH4, Si2H6 and GeH4) missed its marks, as only 5 gave a saddle in PBE0. With ωB97M-V added for such saddles, 9 of the same cases give one, and ωB97M-V is off by a mean of 10 kJ/mol (6.3%), and most on Si2H6, whose saddle lies under its products. Its changes between like molecules are 83% off, and too few are clear for a verdict.", "from_the_separate_reactants_to_the_saddle_without_tunnelling": {"enthalpy_at_298_K_kJ_per_mol": {"ωB97M-V": 241.5, "PBE0-D3(BJ)": 238.0, "r²SCAN-D4": 235.4, "ωB97M(2)": 244.4, "CCSD(T)": 244.0}, "agreement": "The 5 values agree on its sign. They span 9 kJ/mol, or 4% of ωB97M-V's.", "its_parts_kJ_per_mol": {"ωB97M-V electronic energy": 260.1, "spin–orbit shift": 0.0, "PBE0-D3(BJ) zero-point energy": -19.3, "heating to 298 K": 0.7}, "PBE0-D3(BJ)_entropy_at_298_K_J_per_mol_K": 8, "ωB97M-V_Gibbs_energy_at_1_bar_kJ_per_mol": {"298 K": 239, "500 K": 239, "700 K": 238}, "D3(BJ)_dispersion's_part_of_PBE0's_value_kJ_per_mol": -0.7}, "saddle_in_PBE0-D3(BJ)": {"imaginary_wavenumber_cm⁻¹": 1124, "breaking": [{"bond": "C–H", "length_Å": 1.649, "order": 0.33}, {"bond": "O–C", "length_Å": 1.509, "order": 0.81}], "forming": [{"bond": "O–H", "length_Å": 1.097, "order": 0.51}], "moving_hydrogen's_intrinsic_charge_e": 0.32, "centre's_intrinsic_charge_e": 0.85, "atoms_Å": "Li 0.000 0.000 0.000; C -0.008 -3.956 -0.418; C 0.961 -2.852 -0.553; O 0.097 -1.679 -0.161; H 0.187 -4.667 0.381; H -0.307 -4.444 -1.343; H -0.643 -2.480 -0.047; H 1.804 -2.865 0.143; H 1.322 -2.650 -1.565"}}, "rates": {"method": "Transition-state theory for this one path, with no tunnelling or recrossing. It's capped where the step or its reverse would outrun the collisions of hard spheres 5 Å across. It's the forward rate alone, in the high-pressure limit, so a small molecule at a reactor's pressure can be far slower, and a surface far faster. The rates aren't checked against measurements, and an error of 10 kJ/mol changes one 8-fold at 300 °C. The methods share their entropies, whose error can be tenfold too, and isn't in the spread.", "200 °C": {"log10_of_the_rate_per_s": {"ωB97M-V": -13.4, "PBE0-D3(BJ)": -13.0, "r²SCAN-D4": -12.7, "ωB97M(2)": -13.7, "CCSD(T)": -13.6}, "spread_across_methods_in_powers_of_ten": 1.0, "in_ωB97M-V": {"set_by": "the saddle", "ΔH_kJ_per_mol": 242, "log10_of_the_prefactor_of_exp(−ΔH/RT)_per_s": 13.4}}, "300 °C": {"log10_of_the_rate_per_s": {"ωB97M-V": -8.7, "PBE0-D3(BJ)": -8.3, "r²SCAN-D4": -8.1, "ωB97M(2)": -8.9, "CCSD(T)": -8.9}, "spread_across_methods_in_powers_of_ten": 0.8, "in_ωB97M-V": {"set_by": "the saddle", "ΔH_kJ_per_mol": 242, "log10_of_the_prefactor_of_exp(−ΔH/RT)_per_s": 13.4}}, "400 °C": {"log10_of_the_rate_per_s": {"ωB97M-V": -5.3, "PBE0-D3(BJ)": -5.1, "r²SCAN-D4": -4.9, "ωB97M(2)": -5.6, "CCSD(T)": -5.5}, "spread_across_methods_in_powers_of_ten": 0.7, "in_ωB97M-V": {"set_by": "the saddle", "ΔH_kJ_per_mol": 243, "log10_of_the_prefactor_of_exp(−ΔH/RT)_per_s": 13.5}}}, "species": [{"species": "Li(OEt)", "name": "ethoxolithium", "formula": "C2H5LiO", "spin": "singlet", "starts_relaxed": {"by the learned potential": 24, "by DFT, until clearly higher": 1}, "in_PBE0-D3(BJ)": {"bonds_to_the_centre": [{"ligand": "OEt", "count": 1, "distances_Å": {"Li–O": 1.583}, "bond_order": 0.26, "relaxed_force_constant_N_per_m": 260, "ligand's_intrinsic_charge_e": -0.93}], "centre's_charge_e": {"intrinsic": 0.93, "Bader": 0.91}, "dipole_moment_D": 5.37, "highest_filled_level_eV": -5.7, "orbital_gap_eV": 4.68, "zero_point_energy_kJ_per_mol": 183.5, "entropy_at_298_K_J_per_mol_K": 293, "strongest_harmonic_infrared_bands_[cm⁻¹,km/mol]": [[128, 79], [157, 78], [1286, 376], [2909, 252], [3103, 106]], "atoms_Å": "Li 0.000 0.000 0.000; C 0.155 -3.770 0.175; C 1.210 -2.688 -0.013; O 0.678 -1.430 -0.013; H 0.600 -4.770 0.174; H -0.584 -3.721 -0.629; H -0.368 -3.627 1.124; H 1.965 -2.805 0.787; H 1.749 -2.897 -0.956"}}, {"species": "Li(OH)", "name": "hydroxolithium", "formula": "HLiO", "spin": "singlet", "starts_relaxed": {"by the learned potential": 8, "by DFT, until clearly higher": 3}, "in_PBE0-D3(BJ)": {"bonds_to_the_centre": [{"ligand": "OH", "count": 1, "distances_Å": {"Li–O": 1.579}, "bond_order": 0.28, "relaxed_force_constant_N_per_m": 267, "ligand's_intrinsic_charge_e": -0.94}], "centre's_charge_e": {"intrinsic": 0.94, "Bader": 0.91}, "dipole_moment_D": 4.5, "highest_filled_level_eV": -6.29, "orbital_gap_eV": 5.39, "zero_point_energy_kJ_per_mol": 33.9, "entropy_at_298_K_J_per_mol_K": 211, "strongest_harmonic_infrared_bands_[cm⁻¹,km/mol]": [[326, 271], [958, 176], [4064, 37]], "atoms_Å": "Li 0.000 0.000 0.000; O -0.217 1.065 -1.145; H -0.348 1.704 -1.832"}}, {"species": "C2H4", "name": "ethylene", "formula": "C2H4", "smiles": "C=C", "spin": "singlet"}], "run_times": ["search over shapes, conformers and spins, with the learned potential OrbMol-v2, 3 runs (3 to 9 atoms): 13 to 30 s each on 4 vCPUs (AMD EPYC).", "PBE0-D3(BJ) relaxations and vibrations, in the DFT code, 3 runs (3 to 9 atoms): 10 to 49 s each on 4 vCPUs (AMD EPYC).", "single points in four functionals, with PBE0's charges and bond orders, in the DFT code, 4 runs (3 to 9 atoms): 17 to 70 s each on 4 vCPUs (AMD EPYC).", "CCSD(T) in a triple-zeta basis, and MP2 in a quadruple-zeta one, in the DFT code, 2 runs (9 atoms): 18 to 21 s each on 8 vCPUs (AMD EPYC).", "CCSD(T) in a triple-zeta basis, and MP2 in a quadruple-zeta one, in the DFT code, 2 runs (3 to 6 atoms): 5 to 8 s each on 4 vCPUs (AMD EPYC).", "search for the saddle point, with the learned potential OrbMol-v2 (9 atoms): 82 s on 4 vCPUs (AMD EPYC).", "PBE0-D3(BJ) saddle search and vibrations, in the DFT code (9 atoms): 93 s on 4 vCPUs (AMD EPYC)."]}